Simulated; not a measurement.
{"formula": "Ba6BiSb2As", "space_group": "P2_1/c", "property": "band gap under pressure", "method": {"name": "r²SCAN+rVV10, from cells of slightly less and more volume with the shape and atoms relaxed, at 0 K", "program": "dft", "known_error": "In our tests of r²SCAN on nine mostly stiff crystals without moments, the gap's dE/d ln V was on average 1.0 eV from the measured one and its dE/dP 7 meV per GPa, though a soft crystal's error per GPa can be many times that."}, "notes": ["The slopes leave out spin–orbit coupling, which can change them.", "The remaining notes are on the crystal's structure and ground state.", "Without spin–orbit coupling, the gap in r²SCAN+rVV10 of a compound of Pb, Bi or Po can be far wider than the real one, as it is in PbTe and Bi₂Te₃.", "With spin–orbit coupling a gap in r²SCAN+rVV10 is usually too narrow, so it needn't be nearer the real one than the gap without."], "caution": "Some of these results are doubtful; see the notes after them.", "structure": {"cell": {"a": 8.479, "b": 9.132, "c": 14.574, "beta": 125.24}, "sites": [["Ba", "4e", 0.1235, 0.1783, 0.4311], ["Ba", "4e", 0.2503, 0.6949, 0.4245], ["Ba", "4e", 0.4116, 0.0799, 0.2588], ["Bi", "2a", 0, 0, 0], ["Sb", "4e", 0.2195, 0.0818, 0.748], ["As", "2d", 0.5, 0, 0.5]], "relaxed_in": "r²SCAN+rVV10", "starting_structure": "a calculated one from the Alexandria database"}, "values": {"gap_slope_with_pressure_meV_per_GPa": 4.9, "gap_slope_with_log_volume_eV": -0.11, "least_direct_gap_slope_with_log_volume_eV": -0.1, "hydrostatic_bulk_modulus_GPa": 22.9}, "ground_state": {"method": "r²SCAN+rVV10", "program": "dft", "energy_above_hull_meV_per_atom": 78, "band_gap_eV": 0.97, "band_gap_with_spin_orbit_eV": 0.74, "magnetic_order": "none"}, "notes_on_the_results": {"notes": ["With 2% less and more volume (steps of 0.02 in ln V), and the shape and atoms relaxed, the pressure changes by +0.47 and −0.45 GPa, which is a bulk modulus of 22.9 GPa. Each 1% of volume changes a by 0.26%, b by 0.11% and c by 0.53%, and the angles too.", "The r²SCAN+rVV10 gap changes by −1 meV when squeezed and by −5 meV when stretched, so dE/d ln V is −0.11 eV and dE/dP is 4.9 meV per GPa. The two sides differ, so that slope is rough.", "The gap stays direct, so the least direct gap has nearly the same slope.", "A slope of under 1 eV in the volume is within the method's error, so even its sign is unsure."]}, "run_times": {"this_property": ["r²SCAN+rVV10 relaxation in a fixed cell, 7 runs (20 atoms, 54 k-points): from 27 s (1 step) to 2.3 min (5 steps) on 16 vCPUs (Intel Xeon), summing to 9.3 min.", "r²SCAN+rVV10 single point with band energies, 3 runs (20 atoms): from 30 s (36 k-points, bands at 21 k-points) to 47 s (24 k-points, bands at 34 k-points) on 16 vCPUs (Intel Xeon), summing to 1.9 min.", "Together these used 3.0 vCPU-hours."]}}